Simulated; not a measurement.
{"formula": "AlO(OH)", "space_group": "Pnma", "property": "the elastic constants, and the bulk, shear and Young's moduli", "method": {"name": "small strains, starting from the crystal as relaxed in revTPSS", "program": "VASP 6.6.1", "run_in": "revTPSS", "as_run": ["VASP strained the relaxed crystal, in revTPSS."], "in_general": "The cell is strained slightly along each independent direction, its atoms are relaxed, and the elastic constants are read from the stresses, in the ground state's own method and magnetic order. The moduli are Hill's means for a dense polycrystal at 0 K. They say how a perfect crystal gives at first, and nothing of when it yields or breaks. Our DFT code, VASP or ABINIT gives the forces and stresses, and our own scripts fit the constants to them. Outside our DFT code they also relax the atoms, and they correct VASP's stress for its cutoff."}, "notes": ["VASP strained the relaxed crystal, in revTPSS."], "values": {"bulk_modulus_in_GPa": 151, "shear_modulus_in_GPa": 114, "Young's_modulus_in_GPa": 273}, "structure": {"cell": {"a": 9.455, "b": 2.855, "c": 4.437}, "sites": [["Al", "4c", 0.145, 0.25, 0.0454], ["O", "4c", 0.3009, 0.25, 0.7874], ["O", "4c", 0.4466, 0.25, 0.3042], ["H", "4c", 0.4129, 0.25, 0.0905]], "relaxed_in": "revTPSS", "starting_structure": "a measured one from the Crystallography Open Database"}, "notes_on_the_results": {"notes": ["Elastic constants in GPa (atoms relaxed under strains of about 1%, x along a and y in the plane of a and b): C₁₁ = 326, C₁₂ = 91.6, C₁₃ = 75.5, C₂₂ = 378, C₂₃ = 49.7, C₃₃ = 250, C₄₄ = 91.9, C₅₅ = 117, C₆₆ = 122.", "A polycrystal, by Hill's mean: bulk modulus 151 GPa, shear modulus 114 GPa, Young's modulus 273 GPa, Poisson's ratio 0.20."]}, "run_times": {"this_calculation": ["The learned potential PET-OMat, finite-difference Hessian to precondition DFT's relaxation, 7 runs (16 atoms): 10 to 11 s each on 4 vCPUs, summing to 71 s.", "VASP, revTPSS relaxation in a fixed cell for the elastic constants, 7 runs (16 atoms, 160 k-points): from 1.8 min (2 steps) to 3.4 min (3 steps) on 16 vCPUs, summing to 18 min.", "Together these used 4.9 vCPU-hours."]}}